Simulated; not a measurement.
{"formula": "Sr2Pd5Ga5", "space_group": "Pmmm", "property": "Bader charges", "method": {"name": "r²SCAN, with Bader's analysis of the density", "program": "our DFT code", "known_error": "In our tests on over 100 crystals, our DFT code's and VASP's mean charges of an element differed by 0.01 e in the median, and by about 0.3 e at most, in perchlorates, where our DFT code's match a calculation with all the electrons."}, "notes": ["Sites are numbered by element in the order of the structure's list, and are given only where an element's atoms differ by 0.05 e or more.", "A Bader charge is not an oxidation state: in a salt it's usually smaller, and in an alloy it also counts how the atoms share the space.", "Our own script averages the atoms' charges, and gives any maximum of the density on a bond between two like atoms of a non-metal or metalloid to those atoms.", "Electrons between the atoms, as in an electride, count as an atom's unless the density has a maximum there."], "values": {"mean_charges_e": {"Sr": 1.39, "Pd": -0.66, "Ga": 0.1}, "charges_of_unlike_sites_e": {"Pd1": -0.59, "Pd2": -0.64, "Pd3": -0.71, "Ga1": -0.02, "Ga2": 0.13}, "mean_basin_volumes_Å3": {"Sr": 18.1, "Pd": 20.1, "Ga": 17.4}}, "structure": {"cell": {"a": 4.223, "b": 5.448, "c": 9.723}, "sites": [["Sr", "1a", 0, 0, 0], ["Sr", "1g", 0, 0.5, 0.5], ["Pd", "1d", 0.5, 0, 0.5], ["Pd", "2q", 0, 0, 0.3106], ["Pd", "2r", 0, 0.5, 0.1675], ["Ga", "1f", 0.5, 0.5, 0], ["Ga", "4v", 0.5, 0.251, 0.26]], "relaxed_in": "r²SCAN", "starting_structure": "a calculated one from the Alexandria database"}, "ground_state": {"method": "r²SCAN", "program": "our DFT code", "energy_above_hull_meV_per_atom": 84, "magnetic_order": "none"}, "run_times": {"this_property": ["Our DFT code, r²SCAN single point with Bader charges (12 atoms, 392 k-points): 49 s on 4 vCPUs (Intel Xeon)."]}}